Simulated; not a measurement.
{"formula": "Ca7Pd2Au2", "space_group": "Imm2", "property": "optical response and colour of a metal", "method": {"name": "r²SCAN", "program": "dft", "known_error": "In our tests on 21 metals, its reflectance near 633 nm missed the measured one by 4 percentage points in the median, but by 19 to 28 in copper, TiN and AuAl₂, and in an earlier test by 38 in VN."}, "notes": ["The spectrum is that of independent particles, without local fields or spin–orbit coupling. The free electrons' damping isn't calculated, but taken as 0.1 eV. The transitions between bands are smeared by 0.1 eV, and their lifetimes, which would smooth peaks and dips, are left out.", "A reflectance is a flat surface's at normal incidence, and the colour is that of its mirror reflection in daylight. They and ε are means over polarisations. The film is free-standing and has that mean ε, and the sunlight is AM1.5G. The sphere is far smaller than the wavelength, and a value for a range is a mean over photon energy.", "The lowest plasmon is taken as the first energy at which ε₁ rises through zero with an ε₂ under 2, or under 5 if that zero is sharp. The strongest peak of energy loss can lie far higher. Over 8 eV ε₁ often grazes zero, so the plasmon can be many eV wide, and another zero could have counted. Its energy hasn't been tested against measurement."], "values": {"unscreened_plasma_energy_of_free_electrons_eV": 3.05, "least_unscreened_plasma_energy_over_polarisations_eV": 2.86, "polarisation_of_plasmon_and_onset": "along a", "lowest_plasmon_eV": 8.9, "interband_onset_eV": null, "reflectance_percent": {"450 nm": 47, "550 nm": 66, "633 nm": 71, "650 nm": 71}, "permittivity_at_633_nm": {"ε1": -11, "ε2": 9.1}, "interband_ε2": {"0.5 eV": 62, "0.75 eV": 42, "1 eV": 33, "1.25 eV": 28, "1.5 eV": 23, "2 eV": 8.3, "3 eV": 4.6, "5 eV": 3.9}, "plasmonic_quality_−ε1/ε2_at_633_nm": 1.2, "colour_CIELAB": {"L*": 85, "a*": -2, "b*": 16, "C*": 16}, "sunlight_absorbed_by_an_opaque_piece_percent": 35, "daylight_through_a_10_nm_film_percent": 48, "width_of_hyperbolic_range_eV": 0.0, "absorption_of_a_small_sphere_in_water_um2_per_um3": {"400 to 700 nm": 43, "700 to 1350 nm": 5.2}, "mean_interband_ε2_from_800_to_2500_nm": 35}, "structure": {"cell": {"a": 4.178, "b": 15.376, "c": 9.5}, "sites": [["Ca", "2a", 0, 0, 0], ["Ca", "4d", 0, 0.1157, 0.4067], ["Ca", "4d", 0, 0.3149, 0.617], ["Ca", "4d", 0, 0.3632, 0.2397], ["Pd", "4d", 0, 0.237, 0.9169], ["Au", "2a", 0, 0, 0.6709], ["Au", "2b", 0, 0.5, 0.7343]], "relaxed_in": "r²SCAN", "starting_structure": "a calculated one from the Alexandria database"}, "ground_state": {"method": "r²SCAN", "program": "dft", "energy_above_hull_meV_per_atom": 19, "magnetic_order": "none"}, "notes_on_the_results": {"notes": ["The free electrons' plasma energy is 3.05 eV (3.3 along a, 2.9 along b and 3.0 along c). The plasmon is given for light polarised along a, where the crystal conducts best. That polarisation's ε₁ first rises through zero at 3.77 eV, but with an ε₂ of 3.5 that is too damped to count as a plasmon. With such a loss a zero counts only if its width is under a fifth of its energy, and this one's width is 2.94 eV. The lowest zero that is sharp, or has little loss, is the plasmon at 8.90 eV.", "For light polarised along a, the ε₂ of the transitions between bands is already over 1 at 0.3 eV, the lowest energy that is looked at, so no onset is given. A clear window, in which it stays under 1 just above the plasmon, is looked for only where the plasmon lies under 5 eV.", "At 633 nm, depending on the polarisation, it reflects 68% along a, 73% along b and 71% along c, a contrast of 5 points.", "Between 0.5 and 5 eV, a small sphere of it in water absorbs with its most prominent peak at 3.48 eV, where its cross-section for each volume is 77 μm² per μm³ and ε is −1.9 + 3.6i for the polarisation that absorbs most. The sphere's plasmon needs ε₁ near −3.5 and a small ε₂.", "From 5.25 eV to 6.00 eV, ε₁ is negative for one polarisation and positive for another, and that is the widest of several such stretches. But to count as hyperbolic it has to be larger in size than ε₂ in both, and no such range is 0.05 eV wide. Within that stretch it comes nearest at 5.84 eV, where ε is −0.59 + 3.2i along a, 0.32 + 3.4i along b and −0.31 + 3.6i along c."]}, "run_times": {"this_property": ["r²SCAN single point with independent-particle optics (11 atoms, 225 k-points, 204 bands, k·p interpolation between the k-points): 4.9 min on 4 vCPUs (AMD EPYC)."]}}